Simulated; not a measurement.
{"formula": "MgNi2O4", "space_group": "I4_1/amd", "property": "surface energy and work function", "of": {"face": "(0 0 1)", "termination": "half a plane of Mg, with 2 O at 1.00 Å beneath it as cut"}, "method": {"name": "r²SCAN on a slab", "program": "dft", "known_error": "In our r²SCAN tests on four faces of Fe and Ni, work functions were 0.25 to 1.0 eV too low, and Fe's mean surface energy matched measurement; other magnets' are untested."}, "notes": ["The slab was started in the crystal's magnetic order, and no other was tried at the face.", "The surface stress is rough: in our test on one face of a metal, it went from 0.8 to 1.9 N/m with the mesh and the thickness.", "The moments are sizes, for each element's outermost atoms, however deep those lie. Each is within a sphere whose radius is about 0.4 of its atom's shortest bond, so a change in that bond at the face changes the value by that alone.", "The cut leaves half of one plane on each side, and a face that ends in a whole plane can have very different values.", "The cut breaks 12.7 Ni–O (2.10 Å) and 6.4 Mg–O (1.96 Å) bonds per nm², for the two new faces together.", "The slab's atoms weren't shaken in DFT, so any distortion that orders the orbitals at the face may have been missed. In our tests with a U on six faces whose ions have a choice of orbitals, shaking lowered two surface energies, by 12 and 23%.", "The slab is bare and stoichiometric. A learned potential (PET-OMat) chose its cut and starting positions, from which r²SCAN relaxed it. A reconstruction may have been missed, and no other thickness was tried.", "The remaining notes are on the crystal's structure and ground state.", "Without a U, r²SCAN can turn an insulating oxide or halide with moments into a metal.", "r²SCAN can give a metal moments that are too large, or that the real one lacks, and can choose the wrong order."], "caution": "Some of these results are doubtful; see the notes after them.", "structure": {"origin_choice": 2, "cell": {"a": 5.603, "c": 8.824}, "sites": [["Mg", "4a", 0, 0.75, 0.125], ["Ni", "8d", 0, 0, 0.5], ["O", "16h", 0, 0.0253, 0.2621]], "relaxed_in": "r²SCAN", "starting_structure": "a calculated one from the Materials Project", "slab": {"atoms": 84, "thickness_A": 13.2, "surface_cell": {"a": 7.92, "b": 7.92, "gamma": 90.0}}}, "values": {"surface_energy_J_per_m2": 0.85, "work_function_eV": null, "tensile_surface_stress_averaged_over_directions_N_per_m": 1.5, "outer_atoms_move_out_from_slab_middle_A": {"Mg": -1.3}, "moment_within_spheres_of_topmost_atoms_μB": {"Ni": 0.8}, "their_moment_within_spheres_in_the_crystal_μB": {"Ni": 0.85}}, "ground_state": {"method": "r²SCAN", "program": "dft", "energy_above_hull_meV_per_atom": 29, "magnetic_order": "ferromagnetic"}, "notes_on_the_results": {"notes": ["The crystal has next to no gap, but the slab has one of 0.32 eV, and its Fermi level is taken at the middle of that. So its levels are unreliable, and aren't given as values.", "Relaxing forms new Mg–O bonds of 2.04 Å in place of severed ones.", "It moves Mg atoms by up to 1.9 Å, so the values are of a face that has rearranged, and may no longer end as it was cut.", "In r²SCAN+U (U = 2.4 eV on Ni) the crystal has a gap of 0.24 eV. Here it's relaxed and cut without the U, which our slabs keep only for closed shells, or for magnets with a clear gap. The slab's d or f electrons may still have settled in other orbitals than the crystal's, which isn't checked directly.", "The remaining notes are on the crystal's structure and ground state.", "The crystal lies 29 meV per atom above another structure of this formula, one from our own calculations in space group Imma.", "The gap depends on the magnetic order: on the k-points of the final runs in r²SCAN, an order with opposed spins at +4.6 meV per Ni has a gap of about 0.6 eV, where the given order has none."]}, "run_times": {"this_property": ["The learned potential PET-OMat, first guess at the structure, which DFT may not use (14 atoms): 11 s on 4 vCPUs (Intel Xeon).", "The learned potential PET-OMat, screening and relaxations of candidate slabs, 3 runs (at most 96 atoms): from 4.1 min (1 face) to 8.5 min (13 faces) on 16 vCPUs (AMD EPYC), summing to 17 min.", "r²SCAN relaxation in a fixed cell (84 atoms, 25 k-points, spin-polarised, cell with vacuum, 4 steps): 2.9 min on 16 vCPUs (AMD EPYC).", "r²SCAN single point (84 atoms, 49 k-points, spin-polarised, cell with vacuum): 9 s on one H100 GPU.", "r²SCAN single point (28 atoms, 735 k-points, spin-polarised): 60 s on 16 vCPUs (AMD EPYC).", "r²SCAN single point with band energies (84 atoms, 49 k-points, bands at 16 k-points, spin-polarised, cell with vacuum): 5.5 min on 16 vCPUs (AMD EPYC).", "r²SCAN relaxation in a fixed cell, 4 runs (spin-polarised, cell with vacuum): from 3.0 min (84 atoms, 28 k-points, 7 steps) to 12 min (42 atoms, 49 k-points, 12 steps) on 16 vCPUs, summing to 29 min.", "r²SCAN single point, 8 runs (spin-polarised): from 52 s (14 atoms, 1,700 k-points) to 7.3 min (42 atoms, 100 k-points, cell with vacuum) on 16 vCPUs, summing to 32 min.", "r²SCAN single point with band energies, 2 runs (spin-polarised, cell with vacuum): 5.0 min (42 atoms, 100 k-points, bands at 38 k-points) and 17 min (84 atoms, 50 k-points, bands at 22 k-points) on 16 vCPUs.", "Together these used 29 vCPU-hours and 9 s of an H100.", "These runs were for 5 cuts of its faces together."]}}